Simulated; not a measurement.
{"formula": "Sc5InGa6", "space_group": "Immm", "property": "plasma frequency and Fermi velocity", "method": {"name": "r²SCAN", "program": "The DFT code and BoltzTraP2 26.3.1", "known_error": "In our tests on 28 metals, its plasma frequencies missed the measured ones by 13% in the median and were mostly too high, most of all in the magnets Fe and FeSn, at 1.7 and 2.6 times the measured."}, "notes": ["BoltzTraP2 interpolated the bands from 7921 irreducible k-points. The sums over the Fermi surface are at 300 K, without spin–orbit coupling. The plasma frequency is Drude's, unscreened. All electrons are taken to have one mean free path λ, which isn't calculated. Correlations that make electrons heavier are left out.", "These are the figures of the magnetic order that is given, and can change much with that order."], "caution": "The crystal's structure or ground state is in some doubt; see the notes after the results.", "structure": {"cell": {"a": 4.293, "b": 8.099, "c": 13.037}, "sites": [["Sc", "2a", 0, 0, 0], ["Sc", "4i", 0, 0, 0.3485], ["Sc", "4j", 0.5, 0, 0.1689], ["In", "2d", 0.5, 0, 0.5], ["Ga", "4h", 0, 0.2629, 0.5], ["Ga", "8l", 0, 0.2426, 0.1757]], "relaxed_in": "r²SCAN", "starting_structure": "a calculated one from the Alexandria database"}, "values": {"plasma_frequency_eV": 2.94, "rms_fermi_velocity_1e5_m_per_s": 3.89, "resistivity_times_mean_free_path_1e-16_ohm_m2": 23.7, "lowest_plasma_frequency_eV": 2.34, "highest_plasma_frequency_eV": 3.37, "resistivity_times_mean_free_path_along_best_axis_1e-16_ohm_m2": 16.9, "resistivity_times_mean_free_path_along_worst_axis_1e-16_ohm_m2": 38.5}, "ground_state": {"method": "r²SCAN", "program": "dft", "energy_above_hull_meV_per_atom": 110, "magnetic_order": "antiferromagnetic", "kind_of_order_is_decided_in_this_method": false}, "notes_on_the_results": {"notes": ["The plasma frequency is 3.37 eV along a, 3.03 along b and 2.34 along c, with a root mean square of 2.94. On their own k-mesh, these sums have 0.41 states per eV and atom at the Fermi level.", "The resistivity times λ is 16.9 × 10⁻¹⁶ Ω m² along a, 24.0 along b and 38.5 along c, with a harmonic mean of 23.7.", "The remaining notes are on the crystal's structure and ground state.", "The magnetic order is undecided, since the lowest states are too close to rank with confidence. DFT often gives a metal weak moments that the real one lacks, so this one's may not be real."]}, "run_times": {"this_property": ["r²SCAN single point with band energies, 28 runs (24 atoms, 288 k-points, spin-polarised): from 98 s (bands at 496 k-points) to 6.0 min (bands at 320 k-points) on 16 vCPUs, summing to 1.7 h.", "BoltzTraP2, band interpolation and Boltzmann transport, 5 runs (24 atoms, 26 bands): from 3 s (64 irreducible k-points) to 42 s (2,769 irreducible k-points) on 4 vCPUs (Intel Xeon), summing to 58 s.", "BoltzTraP2, band interpolation and Boltzmann transport (24 atoms, 26 bands, 7,921 irreducible k-points): 3.0 min on 32 vCPUs (AMD EPYC).", "Together these used 29 vCPU-hours."]}}